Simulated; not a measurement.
{"series": "Permittivity and gap: anatase TiO₂ with n times 1 Y for Ti and 1 Ta for Ti, in the lowest arrangement found, stress-free", "what_changes": "the share", "about": "These values are gathered from the members' own records, and the series may have further members that aren't given here. A pair of members is compared in the methods that have both. The methods disagree on it if two put it in opposite orders, each by more than any stated margin, and it's otherwise too close to tell if one is within that margin. Signs are counted likewise. A percentage is null where the mean size is within the margin. Agreement between methods doesn't show that they're right.", "quantities": [{"quantity": "1000 over the mean static permittivity", "methods_and_checks": [{"for": ["n = 0"], "about": "DFT in VASP at 0 K, in small ordered cells, from structures that the learned potential PET-MAD proposed. Each functional has its own relaxations. A ferroelectric cell's permittivity is that of one frozen domain. So a dopant or strain that makes it more polar can lower it here, and yet raise it at room temperature, by bringing the Curie point nearer. No such permittivity has a check against measurements. Of the checks against measurements that bear on such cells, r²SCAN+rVV10 passed 1 and missed 2, as the members' records say."}, {"for": ["n = 1 in 16 formula units, Ti₁₄YTaO₃₂", "n = 1 in 8 formula units, Ti₆YTaO₁₆"], "about": "DFT in VASP at 0 K, in small ordered cells, from structures that the learned potential PET-MAD proposed. Each functional has its own relaxations. A ferroelectric cell's permittivity is that of one frozen domain. So a dopant or strain that makes it more polar can lower it here, and yet raise it at room temperature, by bringing the Curie point nearer. No such permittivity has a check against measurements. Of the checks against measurements that bear on such cells, r²SCAN+rVV10 passed 1 and missed 3, as the members' records say. It missed the check of changes with doping and alloying. A doped cell is one arrangement in one shape of cell, either of which can decide the sign of a change."}], "members": [{"member": "n = 0", "r²SCAN+rVV10": 21.0, "PBEsol": 19.3, "LDA": 22.4}, {"member": "n = 1 in 16 formula units, Ti₁₄YTaO₃₂", "note": "By formal charges, its ions' shifts give a polarisation in µC/cm² of 2.3 in r²SCAN+rVV10, 2.5 in PBEsol and 2.5 in the LDA. Its own record lists a doubt.", "r²SCAN+rVV10": 21.3, "PBEsol": 19.8, "LDA": 16.3}, {"member": "n = 1 in 8 formula units, Ti₆YTaO₁₆", "note": "By formal charges, its ions' shifts give a polarisation in µC/cm² of 5.1 in r²SCAN+rVV10, 5 in PBEsol and 4.9 in the LDA. Its own record lists a doubt.", "r²SCAN+rVV10": 22.5, "PBEsol": 21.3, "LDA": 13.3}], "agreement": {"margin": 0.4, "all methods": {"on_each_member's_sign": {"agree": 3, "disagree": 0}, "on_each_pair's_order": {"agree": 0, "disagree": 3}}, "PBEsol against r²SCAN+rVV10": {"on_each_member's_sign": {"agree": 3, "disagree": 0}, "on_each_pair's_order": {"agree": 2, "disagree": 0, "too_close_to_tell": 1}, "mean_difference": -1.47, "mean_absolute_difference_as_percent_of_the_mean_size": 6.8, "mean_absolute_difference_in_changes_between_members_as_percent_of_their_mean_size": 33.3}, "LDA against r²SCAN+rVV10": {"on_each_member's_sign": {"agree": 3, "disagree": 0}, "on_each_pair's_order": {"agree": 0, "disagree": 2, "too_close_to_tell": 1}, "mean_difference": -4.27, "mean_absolute_difference_as_percent_of_the_mean_size": 24.1, "mean_absolute_difference_in_changes_between_members_as_percent_of_their_mean_size": 706.7}}}, {"quantity": "the permittivity between fields of ±1 MV/cm along the most polarisable axis", "methods_and_checks": [{"for": ["n = 0"], "about": "DFT in VASP at 0 K, in small ordered cells, from structures that the learned potential PET-MAD proposed. Each functional has its own relaxations. Of the checks against measurements that bear on such cells, r²SCAN+rVV10 passed none and missed 1, as the members' records say."}, {"for": ["n = 1 in 16 formula units, Ti₁₄YTaO₃₂", "n = 1 in 8 formula units, Ti₆YTaO₁₆"], "about": "DFT in VASP at 0 K, in small ordered cells, from structures that the learned potential PET-MAD proposed. Each functional has its own relaxations. Of the checks against measurements that bear on such cells, r²SCAN+rVV10 passed none and missed 1, as the members' records say. A doped cell is one arrangement in one shape of cell, either of which can decide the sign of a change."}], "members": [{"member": "n = 0", "r²SCAN+rVV10": 57.3, "PBEsol": 62.6, "LDA": 53.1}, {"member": "n = 1 in 16 formula units, Ti₁₄YTaO₃₂", "note": "The field switches it in r²SCAN+rVV10 and PBEsol. Its own record lists a doubt.", "r²SCAN+rVV10": 79.8, "PBEsol": 85.3, "LDA": 68.6}, {"member": "n = 1 in 8 formula units, Ti₆YTaO₁₆", "note": "Its own record lists a doubt.", "r²SCAN+rVV10": 52.6, "PBEsol": 57.0, "LDA": 48.9}], "agreement": {"margin": 2.1, "all methods": {"on_each_member's_sign": {"agree": 3, "disagree": 0}, "on_each_pair's_order": {"agree": 3, "disagree": 0}}, "PBEsol against r²SCAN+rVV10": {"on_each_member's_sign": {"agree": 3, "disagree": 0}, "on_each_pair's_order": {"agree": 3, "disagree": 0}, "mean_difference": 5.07, "mean_absolute_difference_as_percent_of_the_mean_size": 8.0, "mean_absolute_difference_in_changes_between_members_as_percent_of_their_mean_size": 4.0}, "LDA against r²SCAN+rVV10": {"on_each_member's_sign": {"agree": 3, "disagree": 0}, "on_each_pair's_order": {"agree": 3, "disagree": 0}, "mean_difference": -6.37, "mean_absolute_difference_as_percent_of_the_mean_size": 10.1, "mean_absolute_difference_in_changes_between_members_as_percent_of_their_mean_size": 27.6}}}, {"quantity": "the gap, in eV", "methods_and_checks": [{"for": ["n = 0"], "about": "DFT in VASP at 0 K, in small ordered cells, from structures that the learned potential PET-MAD proposed. Each functional has its own relaxations, but for the hybrids and any G₀W₀, which are on the r²SCAN+rVV10 structures. Of the checks against measurements that bear on such cells, HSE06 passed 1 and missed none, as the members' records say."}, {"for": ["n = 1 in 16 formula units, Ti₁₄YTaO₃₂", "n = 1 in 8 formula units, Ti₆YTaO₁₆"], "about": "DFT in VASP at 0 K, in small ordered cells, from structures that the learned potential PET-MAD proposed. Each functional has its own relaxations, but for the hybrids and any G₀W₀, which are on the r²SCAN+rVV10 structures. Of the checks against measurements that bear on such cells, HSE06 passed 1 and missed none, as the members' records say. A doped cell is one arrangement in one shape of cell, either of which can decide the sign of a change."}], "members": [{"member": "n = 0", "r²SCAN+rVV10": 2.55, "PBEsol": 2.14, "LDA": 2.11, "HSE06": 3.69, "dielectric-dependent hybrid": 3.5, "G₀W₀": 3.91}, {"member": "n = 1 in 16 formula units, Ti₁₄YTaO₃₂", "note": "Its own record lists a doubt.", "r²SCAN+rVV10": 2.55, "PBEsol": 2.17, "LDA": 2.13, "HSE06": 3.7, "dielectric-dependent hybrid": 3.61}, {"member": "n = 1 in 8 formula units, Ti₆YTaO₁₆", "note": "Its own record lists a doubt.", "r²SCAN+rVV10": 2.52, "PBEsol": 2.12, "LDA": 2.09, "HSE06": 3.66, "dielectric-dependent hybrid": 3.67}], "agreement": {"margin": 0.02, "all methods": {"on_each_member's_sign": {"agree": 3, "disagree": 0}, "on_each_pair's_order": {"agree": 0, "disagree": 2, "too_close_to_tell": 1}}, "PBEsol against r²SCAN+rVV10": {"on_each_member's_sign": {"agree": 3, "disagree": 0}, "on_each_pair's_order": {"agree": 1, "disagree": 0, "too_close_to_tell": 2}, "mean_difference": -0.397, "mean_absolute_difference_as_percent_of_the_mean_size": 15.6, "mean_absolute_difference_in_changes_between_members_as_percent_of_their_mean_size": null}, "LDA against r²SCAN+rVV10": {"on_each_member's_sign": {"agree": 3, "disagree": 0}, "on_each_pair's_order": {"agree": 1, "disagree": 0, "too_close_to_tell": 2}, "mean_difference": -0.43, "mean_absolute_difference_as_percent_of_the_mean_size": 16.9, "mean_absolute_difference_in_changes_between_members_as_percent_of_their_mean_size": null}, "HSE06 against r²SCAN+rVV10": {"on_each_member's_sign": {"agree": 3, "disagree": 0}, "on_each_pair's_order": {"agree": 2, "disagree": 0, "too_close_to_tell": 1}, "mean_difference": 1.14, "mean_absolute_difference_as_percent_of_the_mean_size": 45.0, "mean_absolute_difference_in_changes_between_members_as_percent_of_their_mean_size": null}, "dielectric-dependent hybrid against r²SCAN+rVV10": {"on_each_member's_sign": {"agree": 3, "disagree": 0}, "on_each_pair's_order": {"agree": 0, "disagree": 2, "too_close_to_tell": 1}, "mean_difference": 1.05, "mean_absolute_difference_as_percent_of_the_mean_size": 41.5, "mean_absolute_difference_in_changes_between_members_as_percent_of_their_mean_size": null}}}]}